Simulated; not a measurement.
{"film": "amorphous SnO₂", "guest": "Co", "charge": "+2", "method": "Plane-wave PAW DFT in our DFT code, at Γ, in fixed periodic cells with one added atom of the guest. Many starts were proposed by a learned potential, and r²SCAN found every structure here, with a cutoff of 330 eV, coarse grids and a held total spin. Energies are single points at those structures, with a free spin and the program's search for lower electronic states, in r²SCAN, r²SCAN+rVV10 and PBEsol at 570 eV, and in HSE06 and DD-PBE0 at 510 eV. (The cutoffs are smooth, and the program's warnings quote their upper ends, 10% higher.) Another method may prefer another site, spin or path than r²SCAN's. DD-PBE0 is PBE0 with 1/ε∞ of exact exchange, here 0.23. A full shell with a wide gap was tested for a magnetic state only in r²SCAN. There is no spin–orbit coupling, and no thermal or zero-point term. A cell's highest filled and lowest empty Kohn–Sham levels are given where they lie at the guest, shifted for its images, which can put them outside the gap.", "cells": "The film is modelled by 6 periodic cells, with no surface, which were chosen from 8 for a low energy and a wide gap. First the learned potential PET-MAD-S 1.6 quenched them from the melt at a median rate of about 60 K/ps, with springs to keep hot anions from pairing. r²SCAN, in an earlier build of our DFT code, then aged each by keeping whichever of over 100 local disturbances lowered it, and r²SCAN+rVV10 relaxed it to zero stress. This record uses 2 of them.", "check_against_measurements": "This film and charge haven't been checked. In the method's main check, which it missed, singly charged ions' barriers in SiO₂ and As₂Se₃ were about a quarter too low. Six looser comparisons were from 56% too low to 31% too high, and four disputed or doubtful measurements were missed by factors of 2 to 9.", "known_errors": "Cells' barriers scatter by a median 21% of their mean. A missed chain leaves a barrier too high, and a missed site too low. Searched twice as hard from another seed, 11 barriers under 2.8 eV moved by a mean of 7% (37% at worst). Higher ones are usually too high: 11 moved by a mean of 12% (39% at worst), mostly downwards. The RPA, at r²SCAN's structures, differed from 113 full shells' barriers by a mean of 4%, and VASP's r²SCAN from 14 barriers by 1%. In cells four times as large, 9 barriers at charge +1 moved by a mean of 1.4%, and 3 other saddles weren't found again. Real films have rarer and deeper traps, and other defects, than a few small cells do.", "film_alone": {"atoms_in_a_cell": {"O": 70, "Sn": 35}, "density_g_per_cm3": 6.86, "r²SCAN_permittivity_at_Γ_as_a_median_of_three_cells": {"static": 14.66, "optical": 4.26}, "gap_at_Γ_eV": {"r²SCAN": 1.22, "r²SCAN+rVV10": 1.19, "PBEsol": 0.62, "HSE06": 2.26, "DD-PBE0": 2.8}}, "definitions": "A cell's barrier is the highest top on the lowest chain of hops found that takes the guest from its lowest site to a site at least 10 Å away, and counts from the lowest site. The search, in r²SCAN, pulled the guest from the low sites in many directions, ran elastic bands between some of them, converged the saddles that mattered, and relaxed to both sides of each. The other methods were run only at the first site and r²SCAN's one or two highest tops, so they can miss their own highest. It's that atom's own barrier, with no field and no other defect. The charge is the whole cell's, and the barrier has no correction for its images. The film's strain energy is that of its atoms as they stand, with the guest taken away, over the untouched film. Its lasting change compares the last site with the first, each emptied and relaxed. Two of the film's atoms count as bonded up to 0.33 Å over their covalent radii's sum, unless both are Si, Ge, B or P and they share two or more N, O or C neighbours. A bond is listed as broken or made only if their distance also changes by over 0.5 Å, and a metal's contacts with metals, Si or Ge aren't listed.", "this_charge's_mean_energy_over_the_stablest_at_mid-gap_eV": {"HSE06": 0.31}, "methods_spread_percent_of_r²SCAN's": 9, "methods_agree_on_the_cells'_order": false, "rates": {"about": "log₁₀ of the rate a second of such a move, from each method's mean barrier, with an assumed prefactor of 10¹³ a second, no field, and the film and the charge unchanged. An error of 0.2 eV is 1.5 powers of ten at 400 °C.", "100 °C": {"r²SCAN": -22.4, "r²SCAN+rVV10": -22.7, "PBEsol": -20.9, "HSE06": -23.9, "DD-PBE0": -24.0, "r²SCAN's_slowest_and_fastest_cells": [-23.6, -21.2]}, "400 °C": {"r²SCAN": -6.6, "r²SCAN+rVV10": -6.8, "PBEsol": -5.8, "HSE06": -7.4, "DD-PBE0": -7.5, "r²SCAN's_slowest_and_fastest_cells": [-7.3, -5.9]}}, "by_cell": {"cell 1": {"search": "5 paths that a learned potential proposed, 305 pulls and 21 bands met 185 sites and 44 converged saddles, in 14,490 force calls, of which the last 4,049 gained little or nothing. It had gone on from a lower site that was found after it first ended.", "r²SCAN": {"lowest_site": {"film's_bonds_changed": {"broken": {"Sn–O": 3}, "made": {"Sn–O": 2}}, "neighbours_Å": "O 1.94, O 1.97, O 2.00, O 2.01, O 2.15", "guest's_Bader_charge_e": 1.38, "cell's_moment_μB": 3.0, "guest's_Hirshfeld_moment_μB": 2.64, "highest_filled_level": {"over_the_film's_valence_edge_eV": 0.74, "share_on_the_guest": 0.78}, "film's_strain_energy_eV": 2.28, "atoms_within_3.6_Å_of_the_guest_xyz": "O -1.09 0.26 1.58; O 1.04 1.52 0.70; O 1.02 -1.70 0.19; O -1.27 0.02 -1.56; O 1.37 0.47 -1.59; Sn -0.56 2.38 1.63; Sn -0.22 1.04 -2.87; Sn 2.45 -1.29 -1.39; O -1.95 2.48 0.13; Sn 2.64 1.82 -0.55; Sn -2.74 -0.80 1.60; O 2.47 -0.54 2.10; Sn 1.58 -2.28 2.19; Sn 0.17 -3.50 -0.53"}, "highest_top": {"distance_from_the_lowest_site_Å": 7.0, "film's_bonds_changed_since_then": {"broken": {"Sn–O": 4}, "made": {"Sn–O": 4}}, "neighbours_Å": "O 1.84, O 1.92, O 1.94", "guest's_Bader_charge_e": 1.24, "cell's_moment_μB": 3.0, "guest's_Hirshfeld_moment_μB": 2.53, "highest_filled_level": {"over_the_film's_valence_edge_eV": 0.17, "share_on_the_guest": 0.73}, "film's_strain_energy_eV": 2.69, "atoms_within_3.6_Å_of_the_guest_xyz": "O -1.75 0.41 0.38; O 1.63 -1.00 0.18; O 0.01 0.47 -1.88; O 0.87 1.60 1.76; Sn 1.73 -0.88 -1.89; Sn -1.11 2.13 1.26; O -0.82 -2.48 0.84; O 0.00 -0.78 2.73; Sn 1.79 -0.21 2.20; Sn -2.46 -1.51 0.43; O -0.43 2.99 -0.46; O 2.89 1.23 -0.48; O 0.08 -1.92 -2.59; O -2.72 -1.18 -1.55; Sn -1.43 -0.58 -3.04"}, "hops": [{"top_eV": 1.57, "neighbours_at_the_top_Å": "O 1.84, O 1.90, O 1.95", "next_site_eV": 0.39, "neighbours_there_Å": "O 1.90, O 1.95, O 2.05, O 2.07, O 2.24", "guest_moves_Å": 2.9, "film's_largest_move_Å": 1.4, "lesser_sites_passed": 2}, {"top_eV": 1.63, "neighbours_at_the_top_Å": "O 1.95, O 2.03, O 2.04, O 2.07, O 2.49", "next_site_eV": 0.88, "neighbours_there_Å": "O 1.91, O 1.97, O 2.02, O 2.05, O 2.06", "guest_moves_Å": 3.2, "film's_largest_move_Å": 1.2, "lesser_sites_passed": 2}, {"top_eV": 2.71, "neighbours_at_the_top_Å": "O 1.84, O 1.92, O 1.94", "next_site_eV": 1.21, "neighbours_there_Å": "O 1.72, O 1.96, O 1.99, O 2.10, O 2.22", "guest_moves_Å": 4.0, "film's_largest_move_Å": 1.3, "lesser_sites_passed": 2}, {"top_eV": 1.38, "neighbours_at_the_top_Å": "O 1.71, O 1.98, O 1.99, O 2.04, O 2.24", "next_site_eV": 1.02, "neighbours_there_Å": "O 1.77, O 1.83, O 1.94, O 2.02", "guest_moves_Å": 0.5, "film's_largest_move_Å": 1.0}, {"top_eV": 1.66, "neighbours_at_the_top_Å": "O 1.85, O 1.96, O 2.20, O 2.21, Sn 2.61", "next_site_eV": 0.81, "neighbours_there_Å": "O 1.82, O 1.93, O 1.94, O 1.97", "guest_moves_Å": 2.5, "film's_largest_move_Å": 1.2, "lesser_sites_passed": 2}, {"top_eV": 1.77, "neighbours_at_the_top_Å": "O 1.91, O 1.98, O 2.06, O 2.17, O 2.47, Sn 2.54", "next_site_eV": 1.73, "neighbours_there_Å": "O 1.92, O 2.05, O 2.12, O 2.14, O 2.26, O 2.51, Sn 2.52", "guest_moves_Å": 2.3, "film's_largest_move_Å": 0.5, "lesser_sites_passed": 1}], "film's_bonds_changed_at_the_end": {"broken": {"Sn–O": 4}, "made": {"Sn–O": 3}}, "lasting_change_in_the_film_eV": -0.12}}, "cell 2": {"search": "6 paths that a learned potential proposed, 355 pulls and 14 bands met 191 sites and 40 converged saddles, in 13,229 force calls, of which the last 3,785 gained little or nothing.", "r²SCAN": {"first_site": {"film's_bonds_changed": "none", "neighbours_Å": "O 1.92, O 1.92, O 1.96, O 2.10", "guest's_Bader_charge_e": 1.36, "cell's_moment_μB": 3.0, "guest's_Hirshfeld_moment_μB": 2.65, "highest_filled_level": {"over_the_film's_valence_edge_eV": 0.46, "share_on_the_guest": 0.79}, "film's_strain_energy_eV": 1.67, "atoms_within_3.6_Å_of_the_guest_xyz": "O -1.66 0.96 -0.16; O 0.77 -0.68 -1.62; O 1.17 0.57 1.47; O 0.51 -1.83 0.89; O -1.48 -0.20 2.28; O 0.03 2.67 0.78; Sn 1.65 -2.37 -0.93; Sn -0.18 1.54 2.60; Sn -1.35 -2.15 1.67; O -0.07 1.98 -2.33; O -2.61 -1.78 0.13; Sn 2.23 -1.07 1.99; O 2.52 1.65 -1.05; Sn -1.34 2.87 -0.68; O 3.06 -1.17 0.15; Sn 1.72 0.81 -2.68; Sn -3.35 0.06 -0.67; O -2.38 -0.13 -2.51"}, "highest_top": {"distance_from_the_lowest_site_Å": 2.9, "film's_bonds_changed_since_then": {"broken": {"Sn–O": 7}, "made": {"Sn–O": 3}}, "neighbours_Å": "O 1.82, O 1.87, O 1.92, O 2.46, O 2.52, Sn 2.59", "guest's_Bader_charge_e": 1.25, "cell's_moment_μB": 3.0, "guest's_Hirshfeld_moment_μB": 2.49, "highest_filled_level": {"over_the_film's_valence_edge_eV": -0.13, "share_on_the_guest": 0.66}, "film's_strain_energy_eV": 2.44, "atoms_within_3.6_Å_of_the_guest_xyz": "O -1.19 0.87 1.08; O 1.35 -1.29 -0.11; O -0.94 -0.49 -1.59; O -1.59 -1.75 0.69; O 1.94 1.53 -0.48; Sn 0.98 1.93 1.42; Sn -0.36 -2.37 -1.10; O 2.09 0.25 1.88; O -1.13 2.36 -1.55; Sn 3.20 -0.08 0.08; Sn -3.01 -0.32 1.15; Sn -2.08 2.59 0.25; Sn -1.39 0.91 -2.95; O -0.28 3.35 0.68"}, "hops": [{"top_eV": 0.99, "neighbours_at_the_top_Å": "O 1.90, O 1.97, O 2.04, O 2.09", "next_site_eV": 0.27, "neighbours_there_Å": "O 1.88, O 1.92, O 1.92, O 2.15, O 2.18", "guest_moves_Å": 2.5, "film's_largest_move_Å": 0.9, "lesser_sites_passed": 3}, {"neighbours_at_the_top_Å": "O 1.82, O 1.87, O 1.92, O 2.46, O 2.52, Sn 2.59", "next_site_eV": 0.49, "neighbours_there_Å": "O 1.91, O 1.92, O 2.02, O 2.03, O 2.08", "guest_moves_Å": 4.0, "film's_largest_move_Å": 2.2, "lesser_sites_passed": 9}, {"top_eV": 2.41, "neighbours_at_the_top_Å": "O 1.71, O 1.80, O 1.94, O 2.51", "next_site_eV": 0.77, "neighbours_there_Å": "O 1.73, O 1.87, O 2.00, O 2.17, O 2.23", "guest_moves_Å": 3.6, "film's_largest_move_Å": 1.0, "lesser_sites_passed": 3}, {"top_eV": 2.36, "neighbours_at_the_top_Å": "O 1.88, O 1.89, O 1.95, O 2.02, O 2.34", "next_site_eV": 1.09, "neighbours_there_Å": "O 1.87, O 1.87, O 1.94, O 1.97", "guest_moves_Å": 4.2, "film's_largest_move_Å": 1.5, "lesser_sites_passed": 2}, {"top_eV": 2.24, "neighbours_at_the_top_Å": "O 1.75, O 1.89, O 2.05, O 2.12, O 2.42, O 2.43", "next_site_eV": 1.55, "neighbours_there_Å": "O 1.97, O 2.01, O 2.07, O 2.11, O 2.13, O 2.32", "guest_moves_Å": 3.1, "film's_largest_move_Å": 1.3, "lesser_sites_passed": 3}, {"top_eV": 2.29, "top_is": "the highest point of a pull or a band, as no saddle converged", "neighbours_at_the_top_Å": "O 1.97, O 1.99, O 2.06, O 2.07, O 2.40", "next_site_eV": 1.84, "neighbours_there_Å": "O 1.97, O 1.98, O 2.04, O 2.10, O 2.22", "guest_moves_Å": 1.8, "film's_largest_move_Å": 1.4, "lesser_sites_passed": 2}], "film's_bonds_changed_at_the_end": {"broken": {"Sn–O": 6}, "made": {"Sn–O": 4}}, "lasting_change_in_the_film_eV": -0.27}}}, "doubts": ["Some of these results are doubtful; see the notes after them."], "notes_on_the_results": {"doubts": ["At the lowest site in cell 2, the program questions the state or energy in PBEsol (changed_orbitals)."]}, "run_times": ["further relaxations at one charge, in r²SCAN at the searches' cutoff, in our DFT code, 2 runs (106 atoms): 158 to 160 s each on one H100.", "a stretch of the search for hops, in r²SCAN at the searches' cutoff, in our DFT code, 5 runs (106 atoms): 1,079 to 2,865 s each on one H100.", "bands that could complete a lower chain, in r²SCAN at the searches' cutoff, in our DFT code, 3 runs (106 atoms): 64 to 109 s each on one H100.", "relaxations of the film with the guest taken out, in r²SCAN at the searches' cutoff, in our DFT code, 3 runs (105 atoms): 171 to 291 s each on 4 vCPUs (AMD EPYC 9755).", "single points in r²SCAN, with the search for lower states, in our DFT code, 8 runs (105 to 106 atoms): 61 to 1,957 s each on 8 vCPUs (AMD EPYC 9755).", "searches for saddles and their ends with a learned potential, and not DFT, 4 runs (106 atoms): 424 to 584 s each on one shared H100.", "saddles from proposed paths, in r²SCAN at the searches' cutoff, in our DFT code, 2 runs (106 atoms): 270 to 361 s each on one H100.", "single points in r²SCAN, then r²SCAN+rVV10, then PBEsol, with the search for lower states, in our DFT code, 5 runs (106 atoms): 336 to 910 s each on 8 vCPUs (AMD EPYC 9755).", "single points in HSE06, then DD-PBE0, with the search for lower states, in our DFT code, 5 runs (106 atoms): 34 to 90 s each on one H100."]}